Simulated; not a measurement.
{"material": "TiCu₂Al on ZnO(0001)", "family": "contacts to zinc oxide and gallium oxide", "design": {"semiconductor": "ZnO", "face": "(0001)", "contact": "TiCu2Al"}, "name": "TiCu₂Al on ZnO(0001)", "semiconductor": "ZnO", "semiconductor_face": "(0001)", "contact": "TiCu2Al", "contact_structure": "relaxed from COD 1541231", "contact_space_group": "Fm-3m", "spin": "none, so any magnetic order is left out", "terminating_element": null, "segregated_element": null, "method": "Periodic cells of alternating semiconductor and contact, each with two interfaces and its own orientation of the contact, which takes the strain. The learned potential PET-MAD chose each cell's endings and arrangement. Our DFT code then relaxed all but the semiconductor's middle in r²SCAN (PAW, 480 eV). A barrier joins r²SCAN's Fermi level to the bulk's HSE06 band edges through the electrostatic potential in that middle, with spin–orbit coupling in the valence edge. It is the named face's, and the interface energy is the mean of that face's and the opposite one's. The interface energy is against the bulk semiconductor and the strained contact, whose strain energy is the learned potential's, at the chemical potentials given, which are in the middle of any range that is left free, and against the pure element for any added atoms. That with no reservoir has each cell at the potentials that favour it least, of those that the two crystals allow. A relaxation has settled once its forces are under 0.12 eV/Å and the next step promises under 0.03 eV, or once they are under 0.35 eV/Å and two steps have gained under 0.03 eV.", "check_against_measurements": {"summary": "This method failed its comparison with measurements on such contacts. Against published electron barriers of 28 contacts on ZnO and β-Ga₂O₃, it was 0.57 eV off (root mean square), and 0.28 eV too low on average. The difference between two contacts was 0.75 eV off, which is worse than the 0.25 eV of predicting none, as it makes barriers vary with the metal far more than measured ones do. Compounds and interface energies are unchecked. That comparison came before the search was made to favour stoichiometric faces, and a rerun of most of its cases was still worse than predicting none. The calculated gaps of ZnO and β-Ga₂O₃ are only 2.50 and 4.19 eV, against a measured 3.35 (as quoted in Allen's thesis, University of Canterbury, 2008) and 4.88 (as quoted by Mock et al., Physical Review B 96, 245205, 2017), so hole barriers are probably too low. So these values are this method's, and aren't known to be a real contact's.", "properties": {}}, "notes": ["on this polar face the barrier is rough, as the potential's slope in the semiconductor's middle is followed in a straight line to the face", "every interface is clean and at 0 K; the search lets the outer 3 to 4 Å of each crystal mix, which for a reactive metal can take up most or all of the contact, as that may be only 11 Å thick", "the search is short and can miss the lowest arrangement, and the barriers have no image lowering or band bending", "the k-mesh is shifted to leave out the zone's centre, so states at a band's very edge aren't sampled; a negative barrier means that the Fermi level lies in the band, and its size is rough", "VASP supplied the band edges' small steps from the k-mesh to the true extrema, and the spin–orbit shift", "in choosing the cells, any more or less O than a stoichiometric face has was priced at whichever end of the semiconductor's range of chemical potentials favours it least", "the search could add or remove outer atoms, so the element that meets the contact needn't be the one that usually ends this face"], "caution": "Some of these results are doubtful; see the notes after them.", "electron_barrier_eV": -0.48, "hole_barrier_eV": 2.98, "hse06_band_gap_eV": 2.5, "interface_energy_J_per_m2": -1.37, "interface_energy_with_no_reservoir_J_per_m2": 0.74, "values_are": "means over the cells", "cells_without_a_result": 0, "barrier_standard_error_eV": 0.27, "barrier_standard_error_is": "from the 0.27 eV by which such a contact's cells usually scatter", "chemical_potentials_against_the_elements_eV": {"Zn": -1.64, "O": -1.64, "Ti": -0.46, "Cu": -0.23, "Al": -0.46}, "cells": [{"contact_face": "(111)", "contact_strains_percent": [1.3, 1.3], "area_angstrom2": 63.6, "formula": "Al18Cu32O71Ti21Zn63", "electron_barrier_eV": -0.48, "hole_barrier_eV": 2.98, "interface_energy_J_per_m2": -1.37, "rough_electron_barrier_at_the_opposite_face_eV": -0.18, "depth_of_the_deepest_atom_whose_bonding_differs_from_the_bulks_angstrom": 5.4, "k_mesh": [4, 4, 1], "largest_force_eV_per_angstrom": 0.075, "relaxation_settled": true, "thickest_mixed_layer_angstrom": 1.0, "contact_atoms": 71, "contact_atoms_over_3.6_angstrom_from_the_semiconductors": 43, "structure_from_the_learned_potential": {"lattice_angstrom": [[-1.619, 8.415, 0.0], [-6.478, -5.61, 0.0], [0.963, 0.127, 41.309]], "species": ["Cu", "Cu", "Cu", "Cu", "Al", "Al", "Al", "Al", "Cu", "Cu", "Cu", "Cu", "O", "Ti", "Ti", "Ti", "Ti", "Ti", "Zn", "O", "O", "O", "O", "O", "O", "O", "Zn", "Zn", "Zn", "Zn", "Zn", "Zn", "O", "O", "O", "O", "O", "O", "O", "Zn", "Zn", "Zn", "Zn", "Zn", "Zn", "Zn", "O", "O", "O", "O", "O", "O", "O", "Zn", "Zn", "Zn", "Zn", "Zn", "Zn", "Zn", "O", "O", "O", "O", "O", "O", "O", "Zn", "Zn", "Zn", "Zn", "Zn", "Zn", "Zn", "O", "O", "O", "O", "O", "O", "O", "Zn", "Zn", "Zn", "Zn", "Zn", "Zn", "Zn", "O", "O", "O", "O", "O", "O", "O", "Zn", "Zn", "Zn", "Zn", "Zn", "Zn", "Zn", "O", "O", "O", "O", "O", "O", "O", "Zn", "Zn", "Zn", "Zn", "Zn", "Zn", "Zn", "Zn", "Zn", "Zn", "Zn", "Zn", "O", "Zn", "Zn", "O", "O", "O", "O", "O", "O", "Zn", "Zn", "Zn", "O", "O", "Zn", "Zn", "Zn", "Zn", "O", "O", "O", "O", "O", "Al", "Al", "O", "O", "O", "Ti", "O", "Ti", "Ti", "O", "O", "O", "Ti", "Cu", "Cu", "Cu", "Cu", "Al", "Al", "Al", "Al", "Cu", "Cu", "Cu", "Cu", "Ti", "Ti", "Ti", "Ti", "Cu", "Cu", "Cu", "Cu", "Al", "Al", "Al", "Al", "Cu", "Cu", "Cu", "Cu", "Ti", "Ti", "Ti", "Ti", "Cu", "Cu", "Cu", "Cu", "Al", "Al", "Al", "Al", "Cu", "Cu", "Cu", "Cu", "Ti", "Ti", "Ti", "Ti"], "cartesian_positions_angstrom": [[-4.157, 3.807, -15.412], [-7.561, 0.975, -15.354], [-6.765, -3.164, -15.281], [-3.51, -0.408, -14.585], [-4.264, -2.752, -14.646], [-1.079, 0.074, -14.563], [-5.18, 1.545, -14.538], [-1.82, 4.293, -14.317], [-2.767, 1.978, -13.892], [-3.442, 6.055, -13.848], [-5.913, -0.837, -13.806], [-6.597, 3.549, -13.761], [-6.758, -5.354, -12.85], [-4.297, 3.666, -12.762], [-7.491, 1.273, -12.631], [-0.779, 2.035, -12.366], [-4.25, -2.204, -11.974], [-4.496, 0.858, -11.917], [-2.287, 4.806, -11.362], [-3.51, -0.621, -11.299], [-5.949, -2.491, -11.189], [-4.596, 5.068, -11.335], [-6.159, 0.472, -11.147], [-4.34, 2.5, -11.087], [-2.04, 6.746, -10.977], [-1.456, 1.32, -10.743], [-1.86, -0.6, -10.238], [-2.609, 2.798, -10.004], [-6.473, -1.076, -9.753], [-5.373, 3.947, -9.908], [-6.878, 1.952, -9.917], [-6.129, -4.167, -9.857], [-5.001, -0.959, -8.308], [-1.688, -0.896, -8.307], [-3.186, 1.965, -8.268], [-4.808, 4.615, -8.17], [-1.443, 4.673, -8.238], [-6.46, -3.725, -8.004], [-6.521, 1.808, -8.005], [-3.351, 0.037, -7.684], [-3.15, 5.602, -7.69], [-4.774, -2.765, -7.508], [-4.827, 2.739, -7.46], [-1.716, 8.384, -7.428], [-1.596, 2.847, -7.431], [-6.441, -0.007, -7.294], [-4.822, -2.799, -5.549], [-6.47, 0.0, -5.396], [-3.258, 0.002, -5.679], [-4.845, 2.797, -5.518], [-0.033, 0.002, -5.495], [-1.625, 2.814, -5.497], [-3.224, 5.622, -5.671], [-6.454, -3.719, -4.899], [-1.666, 4.69, -4.884], [-4.814, -0.942, -4.884], [-6.488, 1.907, -4.878], [-1.67, -0.951, -4.922], [-3.232, 1.828, -4.898], [-4.812, 4.683, -4.918], [-6.478, -3.74, -2.929], [-1.619, 4.675, -2.929], [-4.858, -0.935, -2.929], [-6.478, 1.87, -2.929], [-1.619, -0.935, -2.929], [-3.239, 1.87, -2.929], [-4.858, 4.675, -2.929], [-4.858, -2.805, -2.296], [-6.478, 0.0, -2.296], [-3.239, 0.0, -2.296], [-4.858, 2.805, -2.296], [0.0, 0.0, -2.296], [-1.619, 2.805, -2.296], [-3.239, 5.61, -2.296], [-4.858, -2.805, -0.316], [-6.478, 0.0, -0.316], [-3.239, 0.0, -0.316], [-4.858, 2.805, -0.316], [0.0, 0.0, -0.316], [-1.619, 2.805, -0.316], [-3.239, 5.61, -0.316], [-6.478, -3.74, 0.316], [-1.619, 4.675, 0.316], [-4.858, -0.935, 0.316], [-6.478, 1.87, 0.316], [-1.619, -0.935, 0.316], [-3.239, 1.87, 0.316], [-4.858, 4.675, 0.316], [-6.478, -3.74, 2.296], [-1.619, 4.675, 2.296], [-4.858, -0.935, 2.296], [-6.478, 1.87, 2.296], [-1.619, -0.935, 2.296], [-3.239, 1.87, 2.296], [-4.858, 4.675, 2.296], [-4.858, -2.805, 2.929], [-6.478, 0.0, 2.929], [-3.239, 0.0, 2.929], [-4.858, 2.805, 2.929], [0.0, 0.0, 2.929], [-1.619, 2.805, 2.929], [-3.239, 5.61, 2.929], [-4.812, -2.833, 4.898], [-6.473, -0.023, 4.943], [-3.244, 0.021, 4.912], [-4.912, 2.817, 5.021], [-0.015, 0.011, 4.996], [-1.631, 2.809, 4.939], [-3.196, 5.604, 4.894], [-6.461, -3.702, 5.364], [-1.6, 4.673, 5.781], [-4.858, -0.97, 5.757], [-6.519, 1.813, 5.651], [-1.65, -0.951, 5.372], [-3.274, 1.891, 5.415], [-4.807, 4.702, 5.552], [-3.725, -0.065, 7.875], [-5.193, -2.485, 7.896], [-3.538, 5.534, 7.925], [-1.973, 3.125, 7.934], [-7.021, -0.092, 7.998], [-6.814, 1.9, 7.686], [-0.295, 0.063, 8.384], [-5.243, 2.792, 8.451], [-2.006, -0.955, 8.471], [-5.273, 4.79, 8.581], [-5.364, -0.704, 8.88], [-6.828, -3.548, 8.481], [-3.472, 1.874, 8.474], [-2.068, 4.814, 9.095], [-5.241, -0.819, 10.738], [-1.941, -1.044, 10.495], [-5.226, 4.735, 10.579], [-1.912, 8.421, 10.545], [-5.208, 2.777, 10.606], [-6.933, -3.646, 10.514], [-3.481, 1.874, 10.518], [-6.821, 1.974, 11.192], [-1.981, 4.738, 10.977], [-5.295, -2.791, 11.256], [-3.464, 0.008, 11.261], [-6.783, 0.076, 11.58], [-3.724, 5.646, 11.524], [-2.011, 2.787, 11.528], [-5.255, -2.739, 13.03], [-3.503, -0.025, 13.046], [-4.979, -0.986, 13.345], [-1.908, 4.857, 13.41], [-5.478, 4.701, 13.444], [-6.66, -0.048, 13.585], [-3.658, 1.671, 13.517], [-3.671, 5.545, 13.528], [-2.16, 2.881, 13.554], [-2.236, -0.988, 13.76], [-6.458, 1.743, 13.729], [-6.762, -3.058, 13.816], [-5.025, 3.018, 14.266], [-2.413, -0.494, 15.728], [-6.043, -3.112, 15.756], [-6.565, 1.289, 15.8], [-3.309, 3.956, 15.801], [-7.399, -1.135, 16.585], [-5.006, 5.733, 16.573], [-4.081, 1.55, 16.604], [-8.225, 3.007, 16.69], [-5.767, 3.412, 16.975], [-1.721, 2.107, 17.145], [-4.969, -0.76, 16.601], [-2.55, 6.262, 17.081], [-6.538, 1.111, 18.225], [-3.338, 3.952, 18.233], [-5.718, -3.034, 18.182], [-2.585, -0.288, 18.16], [-4.933, 5.805, 19.121], [-8.19, 3.013, 19.168], [-4.128, 1.618, 19.129], [-7.377, -1.204, 19.139], [-5.762, 3.472, 19.881], [-2.518, 6.287, 19.868], [-4.946, -0.732, 19.89], [-1.703, 2.077, 19.863], [-6.587, 1.147, 20.795], [-3.307, 3.942, 20.79], [-5.78, -3.084, 20.777], [-2.494, -0.25, 20.756], [-7.362, -1.196, 21.679], [-4.14, 1.595, 21.645], [-8.192, 3.008, 21.664], [-4.955, 5.821, 21.619], [-5.757, 3.476, 22.475], [-2.527, 6.269, 22.453], [-4.942, -0.739, 22.485], [-1.709, 2.085, 22.435], [-6.574, 1.115, 23.364], [-3.308, 3.946, 23.346], [-5.769, -3.05, 23.374], [-2.514, -0.259, 23.351], [-7.375, -1.193, 24.336], [-4.163, 1.616, 24.194], [-8.121, 3.011, 24.169], [-4.953, 5.811, 24.139], [-1.726, 1.963, 24.999], [-4.882, -0.714, 25.059], [-2.572, 6.365, 25.036], [-5.741, 3.496, 25.011]]}, "structure_relaxed_in_r2scan": {"lattice_angstrom": [[-1.619, 8.415, 0.0], [-6.478, -5.61, 0.0], [0.914, 0.181, 41.361]], "species": ["Cu", "Cu", "Cu", "Cu", "Al", "Al", "Al", "Al", "Cu", "Cu", "Cu", "Cu", "O", "Ti", "Ti", "Ti", "Ti", "Ti", "Zn", "O", "O", "O", "O", "O", "O", "O", "Zn", "Zn", "Zn", "Zn", "Zn", "Zn", "O", "O", "O", "O", "O", "O", "O", "Zn", "Zn", "Zn", "Zn", "Zn", "Zn", "Zn", "O", "O", "O", "O", "O", "O", "O", "Zn", "Zn", "Zn", "Zn", "Zn", "Zn", "Zn", "O", "O", "O", "O", "O", "O", "O", "Zn", "Zn", "Zn", "Zn", "Zn", "Zn", "Zn", "O", "O", "O", "O", "O", "O", "O", "Zn", "Zn", "Zn", "Zn", "Zn", "Zn", "Zn", "O", "O", "O", "O", "O", "O", "O", "Zn", "Zn", "Zn", "Zn", "Zn", "Zn", "Zn", "O", "O", "O", "O", "O", "O", "O", "Zn", "Zn", "Zn", "Zn", "Zn", "Zn", "Zn", "Zn", "Zn", "Zn", "Zn", "Zn", "O", "Zn", "Zn", "O", "O", "O", "O", "O", "O", "Zn", "Zn", "Zn", "O", "O", "Zn", "Zn", "Zn", "Zn", "O", "O", "O", "O", "O", "Al", "Al", "O", "O", "O", "Ti", "O", "Ti", "Ti", "O", "O", "O", "Ti", "Cu", "Cu", "Cu", "Cu", "Al", "Al", "Al", "Al", "Cu", "Cu", "Cu", "Cu", "Ti", "Ti", "Ti", "Ti", "Cu", "Cu", "Cu", "Cu", "Al", "Al", "Al", "Al", "Cu", "Cu", "Cu", "Cu", "Ti", "Ti", "Ti", "Ti", "Cu", "Cu", "Cu", "Cu", "Al", "Al", "Al", "Al", "Cu", "Cu", "Cu", "Cu", "Ti", "Ti", "Ti", "Ti"], "cartesian_positions_angstrom": [[-4.136, 3.772, -15.41], [-7.549, 0.845, -15.35], [-6.744, -3.216, -15.319], [-3.496, -0.44, -14.598], [-4.268, -2.792, -14.62], [-1.034, -0.006, -14.581], [-5.183, 1.484, -14.538], [-1.788, 4.21, -14.286], [-2.748, 1.918, -13.851], [-3.438, 5.988, -13.856], [-5.872, -0.915, -13.813], [-6.562, 3.499, -13.767], [-6.705, -5.469, -12.898], [-4.26, 3.673, -12.761], [-7.481, 1.155, -12.621], [-0.544, 2.03, -12.494], [-4.243, -2.204, -11.939], [-4.523, 0.853, -11.927], [-2.417, 4.894, -11.143], [-3.549, -0.611, -11.26], [-5.893, -2.5, -11.088], [-4.582, 5.038, -11.308], [-6.203, 0.498, -11.13], [-4.3, 2.497, -11.1], [-2.071, 6.782, -10.912], [-1.374, 1.343, -10.801], [-1.865, -0.5, -10.258], [-2.537, 2.75, -10.057], [-6.584, -1.1, -9.761], [-5.347, 3.856, -9.916], [-6.932, 1.928, -9.894], [-6.109, -4.164, -9.875], [-5.023, -0.948, -8.312], [-1.701, -0.868, -8.312], [-3.204, 1.963, -8.279], [-4.832, 4.636, -8.179], [-1.456, 4.712, -8.162], [-6.48, -3.714, -8.017], [-6.533, 1.834, -7.969], [-3.374, 0.041, -7.706], [-3.17, 5.625, -7.717], [-4.796, -2.754, -7.524], [-4.829, 2.766, -7.461], [-1.731, 8.411, -7.43], [-1.624, 2.863, -7.449], [-6.427, 0.011, -7.283], [-4.832, -2.794, -5.552], [-6.469, 0.007, -5.376], [-3.267, 0.01, -5.681], [-4.85, 2.807, -5.515], [-0.044, 0.012, -5.49], [-1.635, 2.821, -5.501], [-3.234, 5.635, -5.672], [-6.465, -3.706, -4.903], [-1.672, 4.702, -4.893], [-4.816, -0.938, -4.885], [-6.495, 1.916, -4.881], [-1.68, -0.942, -4.926], [-3.237, 1.835, -4.902], [-4.818, 4.696, -4.923], [-6.478, -3.74, -2.929], [-1.619, 4.675, -2.929], [-4.858, -0.935, -2.929], [-6.478, 1.87, -2.929], [-1.619, -0.935, -2.929], [-3.239, 1.87, -2.929], [-4.858, 4.675, -2.929], [-4.858, -2.805, -2.296], [-6.478, 0.0, -2.296], [-3.239, 0.0, -2.296], [-4.858, 2.805, -2.296], [0.0, 0.0, -2.296], [-1.619, 2.805, -2.296], [-3.239, 5.61, -2.296], [-4.858, -2.805, -0.316], [-6.478, 0.0, -0.316], [-3.239, 0.0, -0.316], [-4.858, 2.805, -0.316], [0.0, 0.0, -0.316], [-1.619, 2.805, -0.316], [-3.239, 5.61, -0.316], [-6.478, -3.74, 0.316], [-1.619, 4.675, 0.316], [-4.858, -0.935, 0.316], [-6.478, 1.87, 0.316], [-1.619, -0.935, 0.316], [-3.239, 1.87, 0.316], [-4.858, 4.675, 0.316], [-6.478, -3.74, 2.296], [-1.619, 4.675, 2.296], [-4.858, -0.935, 2.296], [-6.478, 1.87, 2.296], [-1.619, -0.935, 2.296], [-3.239, 1.87, 2.296], [-4.858, 4.675, 2.296], [-4.858, -2.805, 2.929], [-6.478, 0.0, 2.929], [-3.239, 0.0, 2.929], [-4.858, 2.805, 2.929], [0.0, 0.0, 2.929], [-1.619, 2.805, 2.929], [-3.239, 5.61, 2.929], [-4.801, -2.791, 4.919], [-6.432, 0.008, 4.918], [-3.162, -0.053, 4.851], [-4.867, 2.829, 4.974], [0.017, -0.004, 4.985], [-1.65, 2.719, 4.91], [-3.085, 5.532, 4.863], [-6.435, -3.707, 5.322], [-1.516, 4.584, 5.732], [-4.806, -0.905, 5.686], [-6.452, 1.851, 5.662], [-1.593, -1.039, 5.32], [-3.297, 1.791, 5.536], [-4.749, 4.716, 5.731], [-3.722, 0.162, 7.816], [-5.204, -2.548, 8.026], [-3.801, 5.582, 7.905], [-1.973, 3.192, 7.939], [-7.026, -0.096, 7.934], [-6.832, 1.931, 7.716], [-0.338, 0.044, 8.425], [-5.288, 2.864, 8.528], [-2.091, -0.884, 8.507], [-5.406, 4.804, 8.88], [-5.334, -0.7, 8.804], [-6.873, -3.561, 8.551], [-3.487, 2.029, 8.627], [-2.166, 4.951, 9.003], [-5.259, -0.82, 10.677], [-2.003, -1.053, 10.478], [-5.248, 4.696, 10.801], [-1.961, 8.412, 10.607], [-5.25, 2.744, 10.809], [-6.93, -3.646, 10.547], [-3.511, 1.899, 10.6], [-6.894, 1.976, 11.301], [-2.031, 4.756, 10.876], [-5.34, -2.745, 11.333], [-3.508, 0.003, 11.286], [-6.829, 0.032, 11.561], [-3.689, 5.669, 11.569], [-2.0, 2.85, 11.52], [-5.279, -2.702, 13.095], [-3.51, -0.038, 13.06], [-4.998, -0.955, 13.403], [-1.893, 4.885, 13.595], [-5.495, 4.736, 13.478], [-6.668, -0.023, 13.544], [-3.632, 1.661, 13.513], [-3.684, 5.525, 13.562], [-2.182, 2.918, 13.515], [-2.255, -1.0, 13.768], [-6.504, 1.766, 13.705], [-6.791, -3.031, 13.849], [-4.986, 2.986, 14.179], [-2.466, -0.494, 15.761], [-6.065, -3.063, 15.809], [-6.577, 1.313, 15.804], [-3.363, 3.938, 15.824], [-7.429, -1.125, 16.678], [-5.016, 5.752, 16.64], [-4.122, 1.584, 16.634], [-8.27, 3.034, 16.721], [-5.811, 3.453, 16.956], [-1.768, 2.126, 17.11], [-4.983, -0.74, 16.812], [-2.565, 6.28, 17.058], [-6.59, 1.152, 18.223], [-3.363, 3.98, 18.267], [-5.751, -3.042, 18.212], [-2.597, -0.274, 18.184], [-4.968, 5.83, 19.164], [-8.213, 3.021, 19.203], [-4.161, 1.628, 19.146], [-7.39, -1.184, 19.198], [-5.786, 3.474, 19.9], [-2.546, 6.291, 19.888], [-4.974, -0.725, 19.881], [-1.729, 2.081, 19.87], [-6.608, 1.124, 20.814], [-3.33, 3.929, 20.842], [-5.806, -3.071, 20.817], [-2.523, -0.241, 20.796], [-7.391, -1.195, 21.739], [-4.168, 1.595, 21.688], [-8.203, 3.004, 21.705], [-4.972, 5.825, 21.681], [-5.771, 3.48, 22.483], [-2.537, 6.28, 22.471], [-4.976, -0.731, 22.457], [-1.727, 2.081, 22.451], [-6.595, 1.103, 23.412], [-3.314, 3.945, 23.41], [-5.796, -3.045, 23.417], [-2.54, -0.259, 23.377], [-7.409, -1.214, 24.452], [-4.17, 1.618, 24.247], [-8.142, 3.014, 24.205], [-4.971, 5.784, 24.223], [-1.761, 1.92, 25.066], [-4.891, -0.713, 25.038], [-2.598, 6.402, 25.066], [-5.776, 3.464, 25.021]]}}], "notes_on_the_results": {"notes": ["in cell 1 one or more of the contact's atoms have at least four O neighbours, as in their oxide, which the mixed layer's thickness can miss; the barrier is that of this reacted interface", "in cell 1 the two interfaces together hold much more O than the semiconductor's formula gives, as the search could add and remove atoms; a real contact with less O to draw on could have another barrier", "at electron barriers under 0.37 eV the Fermi level is inside r²SCAN's own conduction band, whose electrons may hold the barrier up", "a negative interface energy may mean that the two crystals gain by reacting, or may come from where a free chemical potential was put in its range. The barrier is that of the arrangements found, and another search could give a different one", "the search could add or remove atoms at the chemical potentials given, as if from a reservoir, and the interface energy includes what that gained; had the two crystals been their only source, with pure elements left over, the same cells would give 0.74 J/m², or less if those elements reacted in turn"]}, "run_times": ["structure search with the learned potential PET-MAD (205 atoms): 752 s on 16 vCPUs (AMD EPYC).", "r²SCAN relaxation in our DFT code (205 atoms): 325 s on 16 vCPUs (AMD EPYC).", "r²SCAN single point in our DFT code (205 atoms): 412 s on 60 vCPUs (AMD EPYC)."]}